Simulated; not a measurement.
{"formula": "Ba2Sr2La2Cu6O13", "space_group": "Fmm2", "property": "band gap and magnetic moments under pressure", "method": {"name": "r²SCAN, from cells of slightly less and more volume with the shape and atoms relaxed, at 0 K", "program": "dft", "known_error": "In our tests of r²SCAN on nine mostly stiff crystals without moments, the gap's dE/d ln V was on average 1.0 eV from the measured one and its dE/dP 7 meV per GPa, though a soft crystal's error per GPa can be many times that, and those tests say nothing of a magnet's slopes."}, "notes": ["The remaining notes are on the crystal's structure and ground state.", "r²SCAN binds monovalent Cu in oxides too weakly against divalent Cu and the metal, by about 0.1 eV for each Cu atom in our test against measurement. So it makes Cu₂O unstable against CuO and Cu, though the real one is stable.", "r²SCAN can choose the wrong magnetic order, or give one to a crystal that really has none."], "caution": "Some of these results are doubtful; see the notes after them.", "structure": {"cell": {"a": 7.706, "b": 7.861, "c": 23.43}, "sites": [["Ba", "8d", 0.2443, 0, 0], ["Sr", "8d", 0.2462, 0, 0.1889], ["La", "8d", 0.2503, 0, 0.8407], ["Cu", "8c", 0, 0.238, 0.0954], ["Cu", "8c", 0, 0.249, 0.4167], ["Cu", "8c", 0, 0.2484, 0.7638], ["O", "4a", 0, 0, 0.1047], ["O", "4a", 0, 0, 0.2689], ["O", "4a", 0, 0, 0.4083], ["O", "4a", 0, 0, 0.7749], ["O", "4a", 0, 0, 0.9099], ["O", "8b", 0.25, 0.25, 0.2722], ["O", "8b", 0.25, 0.25, 0.4081], ["O", "8c", 0, 0.2138, 0.6702], ["O", "8c", 0, 0.2358, 0.5186]], "relaxed_in": "r²SCAN", "starting_structure": "a calculated one from the Materials Project"}, "values": {"gap_slope_with_pressure_meV_per_GPa": 8.0, "gap_slope_with_log_volume_eV": -0.86, "least_direct_gap_slope_with_log_volume_eV": null, "log_moment_slope_with_log_volume": 1.66, "hydrostatic_bulk_modulus_GPa": 108}, "ground_state": {"method": "r²SCAN", "program": "dft", "energy_above_hull_meV_per_atom": 25, "band_gap_eV": 0.33, "magnetic_order": "antiferromagnetic"}, "notes_on_the_results": {"notes": ["With 1% less and more volume (steps of 0.01 in ln V), and the shape and atoms relaxed, in the same magnetic order, the pressure changes by +1.12 and −1.05 GPa, which is a bulk modulus of 108 GPa. Each 1% of volume changes a by 0.23%, b by 0.28% and c by 0.50%.", "The r²SCAN gap changes by +8 meV when squeezed and by −10 meV when stretched, so dE/d ln V is −0.86 eV and dE/dP is 8.0 meV per GPa.", "The least direct gap is given no slope, since the cell folds the bands of a smaller one.", "The integral of the spin density's size, which is 0.14 μB per atom, changes by −1.68% when squeezed and by +1.64% when stretched, so d ln m/d ln V is 1.66.", "A slope of under 1 eV in the volume is within the method's error, so even its sign is unsure.", "The remaining notes are on the crystal's structure and ground state.", "Without a U, the gap in r²SCAN of a compound with moments on an open d shell can be several times too narrow."]}, "run_times": {"this_property": ["r²SCAN relaxation in a fixed cell, 6 runs (25 atoms, 100 k-points, spin-polarised): from 70 s (1 step) to 4.5 min (6 steps) on 16 vCPUs, summing to 16 min.", "r²SCAN single point with band energies, 3 runs (25 atoms, 100 k-points, spin-polarised): from 80 s (bands at 36 k-points) to 89 s (bands at 29 k-points) on 16 vCPUs (Intel Xeon), summing to 4.2 min.", "Together these used 5.3 vCPU-hours."]}}